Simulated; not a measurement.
{"fragment": "C", "formula": "C", "covered_by": "I*, 7 in the cell, or 6.2 a nm²", "face": "Mo(110)", "about": "Part of a network of reactions for the thermal atomic layer deposition of Mo on itself. The slab was cut from the crystal at rev-vdW-DF2's lattice (a = 3.149 Å), and is 6.7 Å thick, with its lowest 50% of atoms held. In rev-vdW-DF2's tests of this slab with Cl, CO and an adatom, a finer k-mesh than the energies' moved an energy of adsorption by up to 0.03 eV (1.5%), a wider cell (where the site was the same) by 0.02 eV (0.8%), and more held layers by 0.02 eV (0.9%), where the percentages are of those energies' mean size. ", "method": "Plane-wave PAW DFT in our DFT code. rev-vdW-DF2 made the structures and vibrations, from starts that learned potentials proposed, and r²SCAN+rVV10, optB88-vdW and RPBE are single points on those structures. optB88-vdW is close kin to rev-vdW-DF2, so their agreement shows little. RPBE has no dispersion, so it binds large fragments too weakly, to the slab and to each other. A star marks what is adsorbed. Energies are electronic, with no zero-point energy unless they say so. PET-MAD ran with D3 dispersion. The slab is Mo64, with its lowest 32 atoms held, in a cell of 1.12 nm² by 22.5 Å, with a dipole correction. Its k-mesh is 2×2 shifted for structures and 3×3 for energies, which are extrapolated from a Gaussian smearing of 0.2 eV. Each energy had a search for lower electronic states. rev-vdW-DF2's also tested for a magnet, and the other methods have spin only where it found one. In a bond or a structure the slab's atoms are marked (s) and the layer's (l), and z is from the slab's highest atom under the layer alone. Atoms count as bonded within 1.22 times the sum of their covalent radii plus 0.1 Å, and hollows of different stacking aren't told apart. Wavenumbers are with the slab held still, so by the reduced mass the stretch of a bond to one of its atoms is too low, by up to about half where that atom is much the lighter. The layer is held still too, so the stretch of a heavy atom's bond to one of its light atoms can be several times too low. The layer's copies are spectators, and whatever the equation names is added to them. Every structure has that same count, which stay whole on the slab but are arranged anew, and its energy is taken against the layer alone, as its own search arranged it, which needn't be the lowest way. What is added can squeeze the spectators into the rest of a small cell, which can cost more than on a wide face at this coverage. Only a metal atom that is added, bare or in a complex, may bond to spectators, and not if one of its ligands is their like. Any other bond to one counts as another species, and so as another step. Whether such a layer would form, or last at a process's temperature, isn't tested here.", "the_layer_alone_in_rev-vdW-DF2": {"copies_by_their_bonds": {"I to 3 Mo": 6, "I to 4 Mo": 1}}, "known_errors": ["Against 9 binding energies of H, O and small molecules on Ru, Rh and Ir, derived from measurements, the mean absolute error was 0.33 eV (29% of the mean size) in rev-vdW-DF2, 0.49 (43%) in r²SCAN+rVV10, 0.33 (29%) in optB88-vdW and 0.29 (25%) in RPBE. In rev-vdW-DF2, all of them were too strong. RPBE's error is mostly that of NH₃ and two alkanes, which it binds too weakly or not at all. In rev-vdW-DF2, 7 differences between them of over 0.2 eV (0.61 on average) were 25% off, and 100% had the right sign. So rev-vdW-DF2 missed our pass mark (0.2 eV and 25%, with differences under 50% off and 85% right in sign). Trends between faces are barely tested. No measured case had a halogen, a precursor or a large ligand, or was on Mo or a compound.", "That check is of clean faces. Among spectators only two values were checked, water's binding among O on Ru and CO's barrier to burning among O on Rh (with 0.44 of a layer, against the measured 0.5), and the mean absolute error was 0.18 eV (20% of the mean size) in rev-vdW-DF2, 0.33 (37%) in r²SCAN+rVV10, 0.18 (21%) in optB88-vdW and 0.27 (30%) in RPBE. These are too few for a pass.", "A lower arrangement may exist. A fragment that is no step's reactant has seldom had such a start.", "Of 161 random states and tops on covered faces, a search twice as long from another seed found one lower by over 0.1 eV for 29 (18%), by 1.12 eV at most, and only a higher one for 25. It found one for 1 of the 2 that had none.", "In 14 random cases with no spin in the narrower cells, VASP's r²SCAN+rVV10 gave the saddles' heights over their two ends within 0.008 eV of this program's on average (1.0% of their mean size), and 0.04 eV at worst."], "search": "The learned potential PET-MAD relaxed 72 starts, and then 32 changes to the lowest. Some were set aside, as it bonded to a spectator (7 starts); a spectator rose out of contact with the slab (1 start). Another learned potential relaxed the lowest again. DFT relaxed 3 of the proposed structures.", "reaction": "CH4(g) → C* + 2 H2(g)", "its_energy_eV": {"covered": {"rev-vdW-DF2": 1.1, "r²SCAN+rVV10": 1.19, "optB88-vdW": 1.19, "RPBE": 1.58, "range": "0.48 eV, 38% of their mean size (0.09 eV without RPBE)", "signs": "agree"}, "clean": {"rev-vdW-DF2": 0.87, "r²SCAN+rVV10": 0.94, "optB88-vdW": 0.92, "RPBE": 1.28}}, "rise_from_the_clean_face_eV": {"rev-vdW-DF2": 0.23, "r²SCAN+rVV10": 0.25, "optB88-vdW": 0.26, "RPBE": 0.3, "range": "0.07 eV, 27% of their mean size (0.03 eV without RPBE)", "signs": "agree"}, "in_rev-vdW-DF2": {"bonded": "C to 5 Mo", "bonded_on_the_clean_face": "C to 5 Mo", "bonds_to_the_slab_Å": {"C1–Mo(s)": [1.98, 1.98, 2.13, 2.14, 2.36]}, "bader_charge_e": -1.31, "work_function_eV": {"the_layer_alone": 4.12, "with_it": 4.11}, "wavenumbers_cm-1": "307 544 788", "to_the_nearest_spectators_Å": ["C1–I(l) 3.53", "C1–I(l) 3.88", "C1–I(l) 4.02"], "structure_Å": "C1 0.00 0.00 0.12; Mo(s) 0.02 -0.02 -2.24; Mo(s) -1.71 1.24 -0.19; Mo(s) -1.13 -1.61 -0.12; Mo(s) 1.18 1.60 0.06; Mo(s) 1.75 -1.20 -0.19; I(l) 2.87 0.03 2.16; I(l) -2.56 -2.02 2.23; I(l) 0.86 3.26 2.31"}, "run_times": ["a search for a fragment's layers with the learned potential PET-MAD (74 atoms): 528 s on 16 vCPUs (AMD EPYC).", "anneals by molecular dynamics, and relaxations with a learned potential, and not DFT (71 atoms): 73 s on one shared H100.", "relaxations with a learned potential, and not DFT, 2 runs (71 to 72 atoms): 1 s each on one shared H100.", "rev-vdW-DF2 relaxation of a slab in our DFT code, 8 runs (71 to 72 atoms): 49 to 115 s each on 16 vCPUs (AMD EPYC, Intel Xeon).", "rev-vdW-DF2 single point on a slab in our DFT code, with a search for lower electronic states, 3 runs (71 to 72 atoms): 50 to 290 s each on 16 vCPUs (AMD EPYC, Intel Xeon).", "a search for a fragment's poses with the learned potential PET-MAD (65 atoms): 50 s on 16 vCPUs (AMD EPYC).", "a search for a fragment's poses among spectators with the learned potential PET-MAD (72 atoms): 158 s on 16 vCPUs (Intel Xeon).", "r²SCAN+rVV10 single point on a slab in our DFT code, with a search for lower electronic states, 2 runs (71 to 72 atoms): 131 to 153 s each on 16 vCPUs (AMD EPYC).", "optB88-vdW single point on a slab in our DFT code, with a search for lower electronic states, 2 runs (71 to 72 atoms): 42 to 46 s each on 16 vCPUs (AMD EPYC).", "RPBE single point on a slab in our DFT code, with a search for lower electronic states, 2 runs (71 to 72 atoms): 42 to 63 s each on 16 vCPUs (AMD EPYC, Intel Xeon).", "rev-vdW-DF2 force constants of an adsorbate by finite differences in our DFT code (72 atoms): 80 s on 16 vCPUs (AMD EPYC)."]}